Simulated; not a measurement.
{"formula": "InGaN2", "space_group": "I-42d", "property": "point defect", "of": {"defect": "Ga on In's site"}, "method": {"name": "DD-RSH-CAM supercell at one k-point, with the atoms held where r²SCAN left them after a search in PBEsol, and corrected for its size", "program": "VASP 6.6.1, with our DFT code for the band gap and the permittivities, and pydefect 0.10.1 for the correction", "known_error": "This sort of defect wasn't checked systematically, but donors' levels deeper than 0.1 eV were 0.4 eV from measured ones on average, and anion vacancies' 0.2 eV."}, "notes": ["Charges from +2 to −2 were calculated, in a supercell of 64 atoms whose images lie 9.5 Å apart. There, at one mean-value k-point, away from Γ, VASP relaxed 16 defect structures with PBEsol, and then, with r²SCAN, the best at each charge that the defect held. A relaxation stops, often at its first step in the second functional, once it is predicted to gain under 4 meV more in the first or 8 meV in the second, and that gain is counted. One that runs out of steps may have up to 50 meV left. The size correction (after Kumagai and Oba) uses a static permittivity of 12.0 to 12.3 by axis.", "An electron that might trap itself beside it wasn't sought. Only the nearest neighbours are listed, so longer bonds may be left out."], "values": {"host_band_gap_eV": 1.6, "stable_charges": [0], "transition_levels": []}, "structure": {"cell": {"a": 4.771, "c": 9.364}, "sites": [["In", "4a", 0, 0, 0], ["Ga", "4b", 0, 0, 0.5], ["N", "8d", 0.2863, 0.25, 0.125]], "relaxed_in": "r²SCAN", "starting_structure": "a calculated one from the Alexandria database"}, "ground_state": {"method": "r²SCAN", "program": "our DFT code", "energy_above_hull_meV_per_atom": 33, "magnetic_order": "none"}, "notes_on_the_results": {"notes": ["VASP then ran DD-RSH-CAM on one of the defect's structures and on the perfect cell, with the atoms held. Those are the states that were stable in r²SCAN or might become so, and the hybrid hasn't tested any other charge. The valence-band top is the perfect cell's highest level, moved by r²SCAN's step from its k-point to the true top, and the gap of 1.6 eV is DD-RSH-CAM's by our DFT code. DD-RSH-CAM's share of exact exchange falls from 100% at short range to 14% at long range, which is the inverse of the crystal's electronic permittivity, and is half way between at 0.4 Å.", "The defect is neutral at every Fermi level, with no level found in the gap. No positive state was found to be stable in the gap. No negative state was found to be stable in the gap.", "Counting from the valence-band top, the study from r²SCAN's energies, in HSE06's gap of 1.5 eV, has no level in the gap.", "At a charge of 0, it has 4 N at 1.99 Å, where In had 4 N at 2.16 Å.", "The remaining notes are on the crystal's structure and ground state.", "At its size, the gap in r²SCAN is typically 20 to 40% too narrow, by our tests, and can be under half the real one."]}, "run_times": {"this_property": ["Our DFT code, r²SCAN DFPT permittivity and Born charges with their ground state (8 atoms, 400 k-points, further k-points of its own for the field's response): 96 s on 4 vCPUs (AMD EPYC 7R13).", "Our DFT code, RPA@r²SCAN dielectric matrix at one q-point with its ground state (8 atoms, 9 k-points, 956 empty bands, 150 eV screening cutoff): 20 s on 16 vCPUs (AMD EPYC).", "Our DFT code, DD-RSH-CAM single point (8 atoms, 147 k-points): 14 min on 16 vCPUs (AMD EPYC).", "Our DFT code, r²SCAN single point (8 atoms, 5×5×5 k-mesh): 7 s on 4 vCPUs (AMD EPYC).", "Our DFT code, HSE06 single point (8 atoms, 147 k-points): 8.5 min on 16 vCPUs (AMD EPYC).", "Our DFT code, r²SCAN single point with band energies (8 atoms, 6×6×6 k-mesh, bands at 4 k-points): 8 s on 4 vCPUs (AMD EPYC).", "Our DFT code, r²SCAN DFPT Γ-point phonons, permittivity and Born charges with their ground state (8 atoms, 400 k-points, further k-points of its own for the field's response): 30 s on 16 vCPUs (AMD EPYC).", "pydefect, finite-size charge corrections, 13 runs: 2 to 3 s each on 4 vCPUs, summing to 32 s.", "Its runs, timed or not, include those on the perfect crystal, and the semilocal search for the defect's structures."]}}